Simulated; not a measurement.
{"formula": "CaO2", "space_group": "I4/mmm", "property": "phonon spectrum", "method": {"name": "harmonic phonons by finite displacements in r²SCAN", "program": "Our DFT code for the forces and phonopy 4.13 for the interpolation, with our own scripts for the force constants and sums", "known_error": "In our tests of r²SCAN, 11 of 136 crystals with a measured structure had an imaginary mode, and in 7 crystals whose lowest mode was at 20i to 73i cm⁻¹, VASP's lay within 9 cm⁻¹ of it."}, "notes": ["The force constants are from frozen waves at 21 distinct wavevectors, on a superlattice that is at least 18 Å across.", "The LO–TO splitting is from Born charges and ε∞ found by perturbation theory in our DFT code with r²SCAN.", "The zone's boundary is listed only where a wave doubles the cell.", "The dispersion's lines are in the reciprocal axes of the conventional cell, and run from Γ up to the wave that doubles the primitive cell. A point with * is interpolated, which is least sure for the lowest branches, and can make a real mode imaginary. At ζ = 0 the longitudinal modes have their shift for that direction.", "A negative frequency is an imaginary one.", "Wavevectors q are in the reciprocal axes of the conventional cell.", "The remaining notes are on the crystal's structure and ground state.", "A real form can lie above another if it is made at high pressure or temperature. DFT can also misrank two forms, as r²SCAN puts rutile above anatase, and hcp Co above bcc.", "The gap in r²SCAN is typically 20 to 30% too narrow, by our tests."], "caution": "Some of these results are doubtful; see the notes after them.", "structure": {"cell": {"a": 3.268, "c": 6.735}, "sites": [["Ca", "2a", 0, 0, 0], ["O", "4e", 0, 0, 0.389]], "relaxed_in": "r²SCAN", "starting_structure": "a calculated one from the Materials Project"}, "values": {"has_imaginary_modes": true, "most_imaginary_frequency_cm-1": -134, "most_imaginary_at": "q = (1/2, 0, 1/2)", "highest_frequency_cm-1": 922, "optical_frequencies_at_gamma_cm-1": [-65, -65, 131, 263, 263, 922], "frequencies_at_zone_boundary_cm-1": {"q = (1/2, 0, 1/2)": [-134, 86, 183, 185, 206, 238, 361, 373, 910], "q = (1/2, 1/2, 0)": [-17, 216, 218, 221, 225, 259, 297, 318, 910], "q = (0, 0, 1)": [33, 33, 94, 94, 131, 279, 279, 352, 905]}, "dispersion_cm-1": {"(ζ, 0, 0)": {"ζ = 0": [-65, -65, 0, 0, 0, 131, 263, 491, 922], "ζ = 1/4": [-107, 7, 116, 124, 158, 201, 254, 467, 918], "ζ = 1/2": [-133, 15, 181, 185, 238, 239, 333, 384, 910], "ζ = 3/4": [-87, 71, 138, 154, 233, 266, 318, 349, 906], "ζ = 1": [33, 33, 94, 94, 131, 279, 279, 352, 905]}, "(ζ, ζ, 0)": {"ζ = 0": [-65, -65, 0, 0, 0, 131, 263, 491, 922], "ζ = 1/8*": [-84, 51, 70, 88, 143, 149, 269, 469, 920], "ζ = 1/4": [-57, 120, 144, 158, 174, 248, 282, 399, 915], "ζ = 3/8*": [-29, 188, 202, 203, 210, 289, 293, 323, 911], "ζ = 1/2": [-17, 216, 218, 221, 225, 259, 297, 318, 910]}, "(0, 0, ζ)": {"ζ = 0": [-65, -65, 0, 0, 0, 263, 263, 376, 922], "ζ = 1/4*": [-73, -73, 52, 52, 63, 266, 266, 372, 920], "ζ = 1/2": [-59, -59, 81, 81, 104, 271, 271, 362, 914], "ζ = 3/4*": [-14, -14, 93, 93, 124, 276, 276, 354, 908], "ζ = 1": [33, 33, 94, 94, 131, 279, 279, 352, 905]}}, "density_of_states": {"bin_width_cm-1": 50, "percent_of_modes": [3, 10, 8, 15, 15, 15, 8, 5, 2, 0, 0, 0, 0, 0, 0, 0, 0, 0, 11], "percent_imaginary": 7.2}, "mean_frequency_cm-1": null, "zero_point_energy_meV_per_atom": null, "vibrational_entropy_J_per_K_mol_atoms": null, "isochoric_heat_capacity_J_per_K_mol_atoms": null}, "ground_state": {"method": "r²SCAN", "program": "our DFT code", "energy_above_hull_meV_per_atom": 80, "magnetic_order": "none"}, "notes_on_the_results": {"notes": ["There are imaginary modes at 13 of the 21 wavevectors that were calculated. The lowest calculated mode is 134i cm⁻¹ at q = (1/2, 0, 1/2). It has 99% of its kinetic energy on O, and moves the atoms mostly perpendicular to c. O moves furthest. So the crystal would distort at 0 K, unless zero-point motion prevents it. Heat can make such a structure stable, which harmonic phonons can't show.", "The optical frequencies at Γ are without the shift of the longitudinal modes, which takes none above the highest.", "The sums over the modes don't count as values, since they need every mode to be real. With every imaginary mode, which is 7.2% of all, taken as a real one of the same size, the sums over the zone give a mean frequency of 283 cm⁻¹, a zero-point energy of 52.6 meV per atom, and at 298 K an entropy of 27.5 and a heat capacity of 20.8 J/(K·mol of atoms). The lowest gap in the spectrum runs from 491 to 905 cm⁻¹.", "The remaining notes are on the crystal's structure and ground state.", "The crystal lies 80 meV per atom above another structure of this formula, one from OQMD in space group C2/c."]}, "run_times": {"this_property": ["Our DFT code, r²SCAN single point, 26 runs: from 6 s (3 atoms, 512 k-points) to 20 s (12 atoms, 128 k-points) on 4 vCPUs (AMD EPYC), summing to 6.4 min.", "Our DFT code, r²SCAN single point, 35 runs (24 atoms, 64 k-points): 9 to 28 s each on 16 vCPUs, summing to 7.3 min.", "Our DFT code, r²SCAN DFPT permittivity and Born charges with their ground state (3 atoms, 245 k-points, further k-points of its own for the field's response): 8 s on 4 vCPUs (AMD EPYC).", "phonopy, phonon spectrum and thermal properties from given force constants (3 atoms): 3 s on 4 vCPUs (AMD EPYC).", "phonopy, phonon density of states from given force constants (3 atoms): 3 s on 4 vCPUs (AMD EPYC).", "phonopy, phonon dispersion from given force constants (3 atoms): 2 s on 4 vCPUs (AMD EPYC).", "Together these used 2.4 vCPU-hours."]}}